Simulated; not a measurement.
{"formula": "ScCo4Ru", "space_group": "F-43m", "property": "orbital make-up of the electronic states", "method": {"name": "r²SCAN, with Löwdin's projections of the states", "program": "our DFT code", "known_error": "In our tests on 61 crystals, our DFT code and VASP agreed within 0.05 eV on a centre and 1 point on a share nine times in ten, but another choice of orbitals often changes a share by 10 to 60% of itself, and typically moves a centre by 0.1 eV, or by 0.3 for an early metal's d and 0.7 for a metal's p."}, "notes": ["Our DFT code projects the states on free atoms' orbitals, made orthogonal by Löwdin's method, and our own script averages over energy, so counts and shares are approximate.", "A shell's centre is the mean energy of the middle 80% of its filled states, over all its element's atoms, and its marks are the means around their 10% and 90% points. Its count includes its share of the bonds, so a formally empty shell has one too.", "Energies are from the Fermi level, and states are counted down to −12 eV, or −17 for Sc 3d. A shell may have gaps between its marks, so its centre is a mean and needn't be a level. Weight in a distant band can pull a mark far out, and the centre too.", "Densities of states are of both spins, and are converged to about 5%, except beside narrow peaks and in dips. Those at the Fermi level are averaged over about 0.1 eV, so beside a steep edge they take in its tail.", "The rest of the states lies in shells that aren't named, such as most elements' outer s, or in no orbital, as between the atoms. Most metals' empty p shells aren't projected on, so their neighbours' counts and shares take in part of that weight.", "The d shell of Sc is wide enough to take in part of the neighbours' states, so its weight in the filled states and at the Fermi level can be too high.", "The remaining notes are on the crystal's structure and ground state.", "r²SCAN puts the magnetic metals Cr, Fe and Co too low in energy beside many of their compounds, so one that has been made can seem unstable, most of all where that element is among its competing phases.", "r²SCAN can give a metal moments that are too large, or that the real one lacks, and can choose the wrong order."], "caution": "The crystal's structure or ground state is in some doubt; see the notes after the results.", "values": {"filled_shells": {"Sc 3d": {"electrons_per_atom": 2.0, "centre_eV": -2.44, "lower_mark_eV": -5.0, "upper_mark_eV": -0.4}, "Co 3d": {"electrons_per_atom": 7.7, "centre_eV": -2.89, "lower_mark_eV": -4.7, "upper_mark_eV": -1.0}, "Ru 4d": {"electrons_per_atom": 7.4, "centre_eV": -2.45, "lower_mark_eV": -4.6, "upper_mark_eV": -0.9}}, "states_at_the_fermi_level_per_eV_per_atom": 0.58, "mean_states_per_eV_per_atom_in_ranges_from_the_fermi_level": {"−1.5 to 0 eV": 0.91, "−0.3 to 0 eV": 1.08, "0 to 0.3 eV": 0.82, "0 to 1.5 eV": 1.09}, "shares_at_the_fermi_level_percent": {"Co 3d": 60, "Ru 4d": 18, "Sc 3d": 9, "the rest": 14}, "states_at_the_fermi_level_per_eV_per_atom_of_its_element": {"Sc 3d": 0.31, "Co 3d": 0.52, "Ru 4d": 0.62}}, "structure": {"cell": {"a": 6.745}, "sites": [["Sc", "4a", 0, 0, 0], ["Co", "16e", 0.6255, 0.6255, 0.6255], ["Ru", "4c", 0.25, 0.25, 0.25]], "relaxed_in": "r²SCAN", "starting_structure": "a calculated one from the Alexandria database"}, "ground_state": {"method": "r²SCAN", "program": "our DFT code", "energy_above_hull_meV_per_atom": 42, "magnetic_order": "ferromagnetic"}, "notes_on_the_results": {"notes": ["Within 1.5 eV of the Fermi level the density of states, per eV and atom and averaged over about 0.1 eV, is highest (2.07) at the lower end of that range. Within 1.5 eV of the Fermi level it is lowest (0.44) at −0.75 eV.", "The remaining notes are on the crystal's structure and ground state.", "The ground state leaves out spin–orbit coupling, which is strong on Ru, and can change or remove the moments, and with them the order and any gap."]}, "run_times": {"this_property": ["Our DFT code, r²SCAN single point with density of states (6 atoms, 9×9×9 k-mesh, 17×17×17 k-mesh for the density of states, spin-polarised): 51 s on 4 vCPUs (AMD EPYC)."]}}